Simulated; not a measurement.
{"series": "Permittivity and gap: rutile TiO₂ with 1 La for Ti in 16 formula units, made neutral, in the lowest arrangement found, stress-free", "what_changes": "what makes it neutral", "about": "These values are gathered from the members' own records, and the series may have further members that aren't given here. A pair of members is compared in the methods that have both. The methods disagree on it if two put it in opposite orders, each by more than any stated margin, and it's otherwise too close to tell if one is within that margin. Signs are counted likewise. A percentage is null where the mean size is within the margin. Agreement between methods doesn't show that they're right.", "quantities": [{"quantity": "1000 over the mean static permittivity", "methods_and_checks": ["DFT in VASP at 0 K, in small ordered cells, from structures that the learned potential PET-MAD proposed. Each functional has its own relaxations. A ferroelectric cell's permittivity is that of one frozen domain. So a dopant or strain that makes it more polar can lower it here, and yet raise it at room temperature, by bringing the Curie point nearer. No such permittivity has a check against measurements. Of the checks against measurements that bear on such cells, r²SCAN+rVV10 passed 1 and missed 3, as the members' records say. It missed the check of changes with doping and alloying. A doped cell is one arrangement in one shape of cell, either of which can decide the sign of a change. Undoped rutile TiO₂ is much too soft here. Its permittivity in r²SCAN+rVV10 is about 270 along a and 440 along c, against a measured 90 and 167 at room temperature, and 115 and 251 at 4 K (Samara and Peercy). So it probably turns polar too readily with strain or dopants. In PBEsol even the stress-free crystal distorts, by its vibration at (½, ½, ¼), which the real one doesn't."], "members": [{"member": "1 Cl for O", "note": "By formal charges, its ions' shifts give a polarisation in µC/cm² of 26.2 in r²SCAN+rVV10, 25.6 in PBEsol and 24.9 in the LDA. In r²SCAN+rVV10 and PBEsol a direction is too flat to resolve, so the value may be as low as 0. Its own record lists a doubt.", "r²SCAN+rVV10": 4.6, "PBEsol": 5.0, "LDA": 10.7}, {"member": "1 F for O", "note": "By formal charges, its ions' shifts give a polarisation in µC/cm² of 10.9 in r²SCAN+rVV10, 11.7 in PBEsol and 9.8 in the LDA. Its own record lists a doubt.", "r²SCAN+rVV10": 5.9, "PBEsol": 4.0, "LDA": 6.7}, {"member": "1 P for Ti", "note": "By formal charges, its ions' shifts give a polarisation in µC/cm² of 34.5 in r²SCAN+rVV10, 36.8 in PBEsol and 32.1 in the LDA. Its own record lists a doubt.", "r²SCAN+rVV10": 12.6, "PBEsol": 12.7, "LDA": 12.4}, {"member": "1 Sb for Ti", "note": "As the cell repeats, its added Sb and La atoms form endless rows of sites under 4.7 Å apart. By formal charges, its ions' shifts give a polarisation in µC/cm² of 13.8 in r²SCAN+rVV10, 15.6 in PBEsol and 12.2 in the LDA. Its own record lists a doubt.", "r²SCAN+rVV10": 8.7, "PBEsol": 8.8}, {"member": "1 Ta for Ti", "note": "By formal charges, its ions' shifts give a polarisation in µC/cm² of 18.3 in r²SCAN+rVV10, 21.1 in PBEsol and 16 in the LDA. Its own record lists a doubt.", "r²SCAN+rVV10": 7.5, "PBEsol": 6.9, "LDA": 7.7}, {"member": "1 V for Ti", "note": "By formal charges, its ions' shifts give a polarisation in µC/cm² of 6.2 in r²SCAN+rVV10, 6 in PBEsol and 6.4 in the LDA. Its own record lists a doubt.", "r²SCAN+rVV10": 7.3, "PBEsol": 6.3, "LDA": 6.9}, {"member": "1 interstitial H", "note": "By formal charges, its ions' shifts give a polarisation in µC/cm² of 10.4 in r²SCAN+rVV10, 11.8 in PBEsol and 10 in the LDA. Its own record lists a doubt.", "r²SCAN+rVV10": 5.8, "PBEsol": 4.6, "LDA": 6.2}, {"member": "1 interstitial Li", "note": "By formal charges, its ions' shifts give a polarisation in µC/cm² of 7.5 in r²SCAN+rVV10, 8.8 in PBEsol and 6.6 in the LDA. Its own record lists a doubt.", "r²SCAN+rVV10": 7.6, "LDA": 7.8}]}, {"quantity": "the permittivity between fields of ±1 MV/cm along the most polarisable axis", "methods_and_checks": ["DFT in VASP at 0 K, in small ordered cells, from structures that the learned potential PET-MAD proposed. Each functional has its own relaxations. Of the checks against measurements that bear on such cells, r²SCAN+rVV10 passed none and missed 1, as the members' records say. A doped cell is one arrangement in one shape of cell, either of which can decide the sign of a change."], "members": [{"member": "1 Cl for O", "note": "Its own record lists a doubt.", "r²SCAN+rVV10": 101.0, "PBEsol": 105.0, "LDA": 81.3}, {"member": "1 F for O", "note": "Its own record lists a doubt.", "r²SCAN+rVV10": 104.0, "PBEsol": 115.0, "LDA": 100.0}, {"member": "1 P for Ti", "note": "Its own record lists a doubt.", "r²SCAN+rVV10": 107.0, "PBEsol": 104.0, "LDA": 114.0}, {"member": "1 Sb for Ti", "note": "As the cell repeats, its added Sb and La atoms form endless rows of sites under 4.7 Å apart. The field switches it in every functional. Its own record lists a doubt.", "r²SCAN+rVV10": 225.0, "PBEsol": 248.0, "LDA": 210.0}, {"member": "1 Ta for Ti", "note": "Its own record lists a doubt.", "r²SCAN+rVV10": 183.0, "PBEsol": 195.0, "LDA": 194.0}, {"member": "1 V for Ti", "note": "Its own record lists a doubt.", "r²SCAN+rVV10": 202.0, "PBEsol": 217.0, "LDA": 234.0}, {"member": "1 interstitial H", "note": "The field switches it in every functional. Its own record lists a doubt.", "r²SCAN+rVV10": 284.0, "PBEsol": 350.0, "LDA": 248.0}, {"member": "1 interstitial Li", "note": "Its own record lists a doubt.", "r²SCAN+rVV10": 188.0, "PBEsol": 213.0, "LDA": 193.0}], "agreement": {"margin": 7.4, "all methods": {"on_each_member's_sign": {"agree": 8, "disagree": 0}, "on_each_pair's_order": {"agree": 22, "disagree": 2, "too_close_to_tell": 4}}, "PBEsol against r²SCAN+rVV10": {"on_each_member's_sign": {"agree": 8, "disagree": 0}, "on_each_pair's_order": {"agree": 23, "disagree": 0, "too_close_to_tell": 5}, "mean_difference": 19.1, "mean_absolute_difference_as_percent_of_the_mean_size": 11.4, "mean_absolute_difference_in_changes_between_members_as_percent_of_their_mean_size": 28.8}, "LDA against r²SCAN+rVV10": {"on_each_member's_sign": {"agree": 8, "disagree": 0}, "on_each_pair's_order": {"agree": 23, "disagree": 1, "too_close_to_tell": 4}, "mean_difference": -2.46, "mean_absolute_difference_as_percent_of_the_mean_size": 9.3, "mean_absolute_difference_in_changes_between_members_as_percent_of_their_mean_size": 32.4}}}, {"quantity": "the gap, in eV", "methods_and_checks": ["DFT in VASP at 0 K, in small ordered cells, from structures that the learned potential PET-MAD proposed. Each functional has its own relaxations, but for the hybrids and any G₀W₀, which are on the r²SCAN+rVV10 structures. Of the checks against measurements that bear on such cells, HSE06 passed 1 and missed none, as the members' records say. A doped cell is one arrangement in one shape of cell, either of which can decide the sign of a change."], "members": [{"member": "1 Cl for O", "note": "Its own record lists a doubt.", "r²SCAN+rVV10": 2.52, "PBEsol": 2.17, "LDA": 2.07, "HSE06": 3.7, "dielectric-dependent hybrid": 3.49}, {"member": "1 F for O", "note": "Its own record lists a doubt.", "r²SCAN+rVV10": 2.33, "PBEsol": 2.01, "LDA": 1.91, "HSE06": 3.52, "dielectric-dependent hybrid": 3.26}, {"member": "1 P for Ti", "note": "Its own record lists a doubt.", "r²SCAN+rVV10": 2.54, "PBEsol": 2.2, "LDA": 2.1, "HSE06": 3.72, "dielectric-dependent hybrid": 3.55}, {"member": "1 Sb for Ti", "note": "As the cell repeats, its added Sb and La atoms form endless rows of sites under 4.7 Å apart. Its own record lists a doubt.", "r²SCAN+rVV10": 2.25, "PBEsol": 1.88, "LDA": 1.83, "HSE06": 3.48, "dielectric-dependent hybrid": 3.21}, {"member": "1 Ta for Ti", "note": "Its own record lists a doubt.", "r²SCAN+rVV10": 2.35, "PBEsol": 2.03, "LDA": 1.92, "HSE06": 3.54, "dielectric-dependent hybrid": 3.27}, {"member": "1 V for Ti", "note": "Its own record lists a doubt.", "r²SCAN+rVV10": 2.13, "PBEsol": 1.85, "LDA": 1.77, "HSE06": 3.24, "dielectric-dependent hybrid": 3.01}, {"member": "1 interstitial H", "note": "Its own record lists a doubt.", "r²SCAN+rVV10": 2.31, "PBEsol": 1.98, "LDA": 1.93, "HSE06": 3.49, "dielectric-dependent hybrid": 3.2}, {"member": "1 interstitial Li", "note": "Its own record lists a doubt.", "r²SCAN+rVV10": 2.43, "PBEsol": 2.1, "LDA": 2.01, "HSE06": 3.58, "dielectric-dependent hybrid": 3.32}], "agreement": {"margin": 0.02, "all methods": {"on_each_member's_sign": {"agree": 8, "disagree": 0}, "on_each_pair's_order": {"agree": 23, "disagree": 0, "too_close_to_tell": 5}}, "PBEsol against r²SCAN+rVV10": {"on_each_member's_sign": {"agree": 8, "disagree": 0}, "on_each_pair's_order": {"agree": 25, "disagree": 0, "too_close_to_tell": 3}, "mean_difference": -0.33, "mean_absolute_difference_as_percent_of_the_mean_size": 14.0, "mean_absolute_difference_in_changes_between_members_as_percent_of_their_mean_size": 18.3}, "LDA against r²SCAN+rVV10": {"on_each_member's_sign": {"agree": 8, "disagree": 0}, "on_each_pair's_order": {"agree": 24, "disagree": 0, "too_close_to_tell": 4}, "mean_difference": -0.415, "mean_absolute_difference_as_percent_of_the_mean_size": 17.6, "mean_absolute_difference_in_changes_between_members_as_percent_of_their_mean_size": 20.9}, "HSE06 against r²SCAN+rVV10": {"on_each_member's_sign": {"agree": 8, "disagree": 0}, "on_each_pair's_order": {"agree": 24, "disagree": 0, "too_close_to_tell": 4}, "mean_difference": 1.18, "mean_absolute_difference_as_percent_of_the_mean_size": 49.9, "mean_absolute_difference_in_changes_between_members_as_percent_of_their_mean_size": 23.3}, "dielectric-dependent hybrid against r²SCAN+rVV10": {"on_each_member's_sign": {"agree": 8, "disagree": 0}, "on_each_pair's_order": {"agree": 24, "disagree": 0, "too_close_to_tell": 4}, "mean_difference": 0.931, "mean_absolute_difference_as_percent_of_the_mean_size": 39.5, "mean_absolute_difference_in_changes_between_members_as_percent_of_their_mean_size": 33.3}}}]}